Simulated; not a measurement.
{"formula": "LaP", "space_group": "Fm-3m", "property": "relaxed structure and ground state", "method": {"name": "r²SCAN+D4", "program": "dft", "in_general": "The crystal is relaxed with density functional theory in a plane-wave PAW code, using r²SCAN+D4, with spin. That is r²SCAN, a meta-GGA functional, with the D4 correction for dispersion forces. DFT starts from a learned potential's guess (PET-MAD or PET-OMat) where that lies near the starting structure, and from the starting structure too where the guess goes far. A few collinear magnetic orders are tried wherever a moment survives, and the relaxation keeps the starting symmetry unless such an order lowers it. All this is at 0 K, for perfectly ordered crystals, without zero-point energy, spin–orbit coupling or a Hubbard U. D4 adds an attraction between pairs of atoms, whose strength goes by their elements, their numbers of neighbours and their estimated charges, and a term for triples. For many elements the pairs' strength can change abruptly with the number of neighbours, which put steps of up to 40 meV per atom in the energies of their measured crystals as we scaled the cells. Such steps turned up with Be, Na, Mg, K, Ca, Cr, Mn, Fe, Co, Ni, Rb, Sr, Tc, Ru, Pd, In, Sn, Cs, Ba, Eu, Re, Os, Tl and Pb, though seldom with some of them. Smaller ones, of up to about 7 meV per atom, also turned up with some of the other elements, most often Mo and W."}, "structure": {"cell": {"a": 6.054}, "sites": [["La", "4a", 0, 0, 0], ["P", "4b", 0.5, 0.5, 0.5]], "relaxed_in": "r²SCAN+D4", "starting_structure": "a measured one from the Crystallography Open Database", "before_relaxation": {"space_group": "Fm-3m", "cell": {"a": 6.025}, "sites": [["La", "4a", 0, 0, 0], ["P", "4b", 0.5, 0.5, 0.5]]}}, "values": {"volume_Å3_per_atom": 27.74, "density_g_per_cm3": 5.08, "formation_energy_eV_per_atom": -1.826, "band_gap_eV": 0.09, "least_direct_gap_eV": 0.32, "magnetic_order": "none"}, "measured": ["Measured at an unlisted temperature: a = 6.025 Å (Meng and Ren, Journal of Solid State Chemistry 95, 346, 1991; COD 1538844). The relaxed volume is 1.4% larger."], "notes_on_the_results": {"notes": ["Relaxed LaP: space group Fm-3m, 2 atoms in the primitive cell, 27.74 Å³ per atom, 5.08 g/cm³", "Neighbours: La has 6 P at 3.03 Å [LaP₆ octahedron]. P has 6 La at 3.03 Å.", "Formation energy: −1.826 eV per atom, from double hcp La (space group P6_3/mmc) and black P (space group Cmce; measured enthalpies usually start from red P or else from white P, which lies higher).", "Magnetism: no moments. No lower state came from starting with parallel spins.", "Band gap (r²SCAN+D4): 0.09 eV, indirect, from Γ to X. The least direct gap is 0.32 eV, at X."]}, "run_times": {"this_calculation": ["r²SCAN+D4 single point, 4 runs (2 atoms): from 1 s (1,024 k-points, light settings) to 4 s (1,024 k-points, spin-polarised, light settings) on 4 vCPUs (AMD EPYC), summing to 10 s.", "r²SCAN+D4 relaxation, 2 runs (2 atoms, 4 steps): 6 s (12×12×12 k-mesh) and 9 s (16×16×16 k-mesh) on 4 vCPUs (AMD EPYC).", "r²SCAN+D4 single point with band energies, 3 runs (2 atoms, 9×9×9 k-mesh): from 1 s (bands at 13 k-points) to 2 s (bands at 132 k-points) on 4 vCPUs (AMD EPYC), summing to 4 s.", "Together these used 1.9 vCPU-minutes."]}}